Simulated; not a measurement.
{"formula": "La3Ta2N5Se2", "space_group": "I4/mmm", "property": "large polarons", "method": {"name": "r²SCAN, by Fröhlich's model and Feynman's solution of it, from the band masses, the Born charges and the vibrations at Γ", "program": "dft", "known_error": "In our tests on six simple semiconductors and halides, the electrons' coupling lay within 20% of the value that follows from measurements in five (listed by Devreese, arXiv:cond-mat/0004497) and was half of it in CuCl (whose measured phonon we took from memory), and holes, edges of d or f bands and compounds of Pb, Bi or Po weren't tested."}, "notes": ["The values leave out spin–orbit coupling.", "The remaining notes are on the crystal's structure and ground state.", "With spin–orbit coupling a gap in r²SCAN is usually too narrow, so it needn't be nearer the real one than the gap without."], "caution": "Some of these results are doubtful; see the notes after them.", "values": {"electron_frohlich_coupling": null, "electron_polaron_binding_meV": null, "electron_polaron_mass_m_e": null, "hole_frohlich_coupling": null, "hole_polaron_binding_meV": null, "hole_polaron_mass_m_e": null, "mean_longitudinal_polar_phonon_meV": null}, "structure": {"cell": {"a": 4.118, "c": 23.997}, "sites": [["La", "2a", 0, 0, 0], ["La", "4e", 0, 0, 0.1604], ["Ta", "4e", 0, 0, 0.4189], ["N", "2b", 0, 0, 0.5], ["N", "8g", 0, 0.5, 0.0886], ["Se", "4e", 0, 0, 0.2983]], "relaxed_in": "r²SCAN", "starting_structure": "a calculated one from the Alexandria database"}, "ground_state": {"method": "r²SCAN", "program": "dft", "energy_above_hull_meV_per_atom": 0, "magnetic_order": "none"}, "notes_on_the_results": {"notes": ["A vibration at Γ is imaginary, at 179i cm⁻¹, so the crystal would distort. That vibration's kinetic energy is 79% N and 14% Ta. The model can't be solved with that vibration. ε∞, which doesn't depend on the vibrations, is 11.08.", "The remaining notes are on the crystal's structure and ground state.", "In r²SCAN, a gap as narrow as this crystal's is often half the real one, or less."]}, "run_times": {"this_property": ["r²SCAN DFPT Γ-point phonons, permittivity and Born charges with their ground state (12 atoms, 243 k-points, further k-points of its own for the field's response): 2.2 min on 16 vCPUs (Intel Xeon).", "r²SCAN single point with band energies, 3 runs (12 atoms, 128 k-points): from 20 s (bands at 17 k-points) to 29 s (bands at 10 k-points) on 4 vCPUs (Intel Xeon), summing to 73 s.", "Together these used 40 vCPU-minutes."]}}